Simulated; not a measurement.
{"formula": "NdPO4", "space_group": "P2_1/c", "property": "relaxed structure and ground state", "method": {"name": "SCAN", "program": "VASP 6.6.1", "in_general": "The crystal is relaxed with density functional theory in VASP, a plane-wave PAW code, using SCAN, a meta-GGA functional, with spin. DFT starts from a learned potential's guess (PET-MAD or PET-OMat) where that lies near the starting structure, and from the starting structure too where the guess goes far. A few collinear magnetic orders are tried wherever a moment survives, and the relaxation keeps the starting symmetry unless such an order lowers it. All this is at 0 K, for perfectly ordered crystals, without zero-point energy, spin–orbit coupling, a Hubbard U or long-range dispersion forces. VASP gives the energies, forces and stresses, and our own optimiser moves the atoms and the cell, with the stress corrected for the finite cutoff.", "caveats": ["Holding 4f in the core can leave false steps in formation energy against La and Lu, which keep it in the valence. We haven't measured them in SCAN. A frozen 4f shell overstates the lanthanides' contraction. In our r²SCAN tests against measured cells, insulators' volumes were typically 2% too large with Pr or Nd and 1 to 2% too small with Dy to Tm, against 0.5% too large with Y, La or Lu.", "Our PAW files hold the 4f electrons of Nd in the core, as those of a trivalent ion, so its 4f moments and levels are left out unless a method treats that shell by name."]}, "notes": ["Nd is calculated as trivalent, with its 4f electrons held in the core, so their moment and levels are left out.", "Holding 4f in the core can leave false steps in formation energy against La and Lu, which keep it in the valence. We haven't measured them in SCAN. A frozen 4f shell overstates the lanthanides' contraction. In our r²SCAN tests against measured cells, insulators' volumes were typically 2% too large with Pr or Nd and 1 to 2% too small with Dy to Tm, against 0.5% too large with Y, La or Lu."], "structure": {"cell": {"a": 6.393, "b": 6.966, "c": 8.131, "beta": 126.24}, "sites": [["Nd", "4e", 0.182, 0.1579, 0.2823], ["P", "4e", 0.3104, 0.6627, 0.1967], ["O", "4e", 0.1186, 0.6669, 0.6188], ["O", "4e", 0.1917, 0.5055, 0.2501], ["O", "4e", 0.3359, 0.6056, 0.0267], ["O", "4e", 0.4118, 0.2124, 0.1247]], "relaxed_in": "SCAN", "starting_structure": "a measured one from the Crystallography Open Database", "before_relaxation": {"space_group": "P2_1/c", "cell": {"a": 6.405, "b": 6.95, "c": 8.123, "beta": 126.33}, "sites": [["Nd", "4e", 0.1823, 0.1581, 0.2818], ["P", "4e", 0.309, 0.6626, 0.1963], ["O", "4e", 0.1172, 0.6669, 0.6185], ["O", "4e", 0.1928, 0.5046, 0.2498], ["O", "4e", 0.3326, 0.604, 0.0253], ["O", "4e", 0.4122, 0.2153, 0.1249]]}}, "values": {"volume_Å3_per_atom": 12.17, "density_g_per_cm3": 5.44, "formation_energy_eV_per_atom": -3.297, "band_gap_eV": 6.37, "least_direct_gap_eV": 6.44, "magnetic_order_without_4f_moments": "none"}, "measured": ["Measured at an unlisted temperature: a = 6.405 Å, b = 6.950 Å, c = 8.123 Å and β = 126.33° (Ni et al., American Mineralogist 80, 21, 1995; COD 9001650). The relaxed volume is 0.3% larger. In the measured cell, the relaxed fractional coordinates put every atom within 0.02 Å of its measured place."], "notes_on_the_results": {"notes": ["Relaxed NdPO₄: space group P2_1/c, 24 atoms in the primitive cell, 12.17 Å³ per atom, 5.44 g/cm³", "Neighbours: Nd has 9 O at 2.43 to 2.77 Å [1 more O at 3.19 Å]. P has 4 O (2 at 1.53, 1 at 1.54 and 1 at 1.55 Å). O1 has 1 P at 1.55 Å and 3 Nd (1 at 2.53, 1 at 2.63 and 1 at 2.77 Å). O2 has 1 P at 1.53 Å and 2 Nd at 2.44 and 2.48 Å. O3 has 1 P at 1.54 Å and 2 Nd at 2.44 and 2.53 Å. O4 has 1 P at 1.53 Å and 2 Nd at 2.43 and 2.48 Å.", "Formation energy: −3.297 eV per atom, from double hcp Nd (space group P6_3/mmc), black P (space group Cmce; measured enthalpies start from red P or else from white P, which lies higher) and O₂ molecules.", "Magnetism: no moments survive from a start with parallel spins. Nd's 4f moment is left out, since its 4f electrons are held in the core.", "Band gap (SCAN): 6.37 eV, indirect, from the zone-boundary point k = (0.5, 0, 0) to Γ. The least direct gap is 6.44 eV, at Γ. Here k is in the reciprocal axes of the conventional cell."]}, "run_times": {"this_calculation": ["The learned potential PET-OMat, first guess at the structure, which DFT may not use (24 atoms): 10 s on 4 vCPUs (Intel Xeon).", "VASP, SCAN single point (24 atoms, 3×3×3 k-mesh, spin-polarised, light settings): 8.7 min on 4 vCPUs (AMD EPYC).", "VASP, SCAN single point (24 atoms, 72 k-points): 2.2 min on 16 vCPUs (Intel Xeon).", "The learned potential PET-OMat, finite-difference Hessian to precondition DFT's relaxation (24 atoms): 15 s on 4 vCPUs (AMD EPYC).", "VASP, SCAN relaxation (24 atoms, 3×3×3 k-mesh, 6 steps): 5.6 min on 16 vCPUs (Intel Xeon).", "VASP, SCAN single point with band energies (24 atoms, 36 k-points, bands at 108 k-points): 11 min on 16 vCPUs (AMD EPYC).", "Together these used 5.5 vCPU-hours."]}}